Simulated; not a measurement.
{"formula": "Ba2SrWO6", "space_group": "C2/m", "property": "point defect", "of": {"defect": "La on Ba's site"}, "method": {"name": "r²SCAN supercell at one k-point, searched from several starting structures in PBEsol, relaxed in VASP, given its energies by single points in our DFT code, corrected for its size, and set against HSE06's band edges", "program": "VASP 6.6.1 for the supercells' structures, with our DFT code for their energies, our DFT code for the band edges and the permittivity, and pydefect 0.10.1 for the correction", "known_error": "Twenty donors' levels were 0.15 eV from measured ones on average, but the seven deeper than 0.1 eV were 0.4 off and the worst 1.4; formation energies were 0.5 eV off for Schottky and Frenkel pairs, nearly all in halides, and a like calculation of neutral oxygen vacancies was 0.8 eV off. All those tests but the oxygen vacancies' had VASP's energies for the supercells, and not our DFT code's. The cells weren't relaxed again in our DFT code, which would usually change the energies only slightly. A capture's relaxation and emission peak are more sensitive to that."}, "notes": ["Charges from +1 to −1 were calculated, in a supercell of 60 atoms whose images lie 10.4 Å apart. There, at one mean-value k-point, away from Γ, VASP relaxed ten defect structures with PBEsol, and then, with r²SCAN, the best at each charge that the defect held. A relaxation stops, often at its first step in the second functional, once it is predicted to gain under 4 meV more in the first or 8 meV in the second, and that gain is counted. One that runs out of steps may have up to 50 meV left. The size correction (after Kumagai and Oba) uses a static permittivity of 19 to 31 by axis.", "Only the nearest neighbours are listed, so longer bonds may be left out. In such a compound of W, HSE06's gap may be too wide as well as too narrow, and the levels' depths err with it. The edges' error also passes into the formation energies of charged states, and of those with a shallow or localised carrier.", "The remaining notes are on the crystal's structure and ground state.", "In a wide-gap oxide of Ti, V, Nb, Ta, Mo or W, the gap in r²SCAN is typically 0 to 15% below the measured edge of absorption, by our tests."], "caution": "Some of these results are doubtful; see the notes after them.", "values": {"host_band_gap_eV": 4.3, "stable_charges": [1, 0], "further_charges_may_be_stable": true, "transition_levels": [{"charges": "+1/0", "above_valence_band_eV": 3.7, "below_conduction_band_eV": 0.6, "kind": "electron localised at the defect"}], "formation_energy_with_fermi_level_at_valence_band_top_eV": {"+1": -2.81, "0": 0.89}, "formation_energy_with_fermi_level_in_mid_gap_eV": -0.66, "growth_for_these_energies": {"favours_the_defect": "most", "chemical_potentials_from_elements_at_0_K_eV": {"La": -3.44, "Ba": -2.3}, "in_equilibrium_with": ["elemental W", "solid Sr₃WO₆ from the Materials Project", "solid La₂O₃ from the Materials Project", "solid SrLa₂WO₇ from the Materials Project"]}, "unpaired_electrons": {"+1": 0, "0": 1}, "capture_of_a_carrier": {"charge_before": 0, "captures": "hole", "zero_phonon_line_eV": 3.7, "relaxation_energy_eV": 0.95, "mean_phonon_energy_meV": 75, "huang_rhys_factor": 12.7, "classical_barrier_to_nonradiative_capture_eV": 1.98, "emission_peak_if_radiative_eV": 2.74, "emission_width_at_300_K_eV": 0.66}}, "structure": {"cell": {"a": 10.444, "b": 6.036, "c": 6.138, "beta": 125.03}, "sites": [["Ba", "4i", 0.2477, 0, 0.7409], ["Sr", "2a", 0, 0, 0], ["W", "2d", 0, 0.5, 0.5], ["O", "4i", 0.2815, 0, 0.2089], ["O", "8j", 0.0404, 0.2749, 0.3233]], "relaxed_in": "r²SCAN", "starting_structure": "a calculated one from the Materials Project"}, "ground_state": {"method": "r²SCAN", "program": "our DFT code", "energy_above_hull_meV_per_atom": 0, "magnetic_order": "none"}, "notes_on_the_results": {"notes": ["Aligned by the mean electrostatic potential, HSE06's valence-band top lies 0.72 eV below r²SCAN's, and its conduction-band bottom 0.35 eV above r²SCAN's, whose gap is 3.23 eV with the supercell's settings. These values leave out spin–orbit coupling, which narrows the ground state's gap by 0.02 eV. Unless it is said below, a deep level stays put while those edges move, so its depth changes by that edge's shift.", "The formation energies and levels are from single points in our DFT code with r²SCAN, at the same k-point, on the structures that VASP relaxed: the perfect cell's and the defect's at charges of +1, 0 and −1, and also as the trapped electron distorts it. The elements' energies are our DFT code's too, as the chemical potentials are. The structures, the spins, the orbitals that decide which states count and the relaxation that follows a capture are VASP's. So are r²SCAN's own gap and band edges above, and the energy by which the perfect crystal traps a carrier, which therefore compares only roughly with the energies here.", "At the level (+1/0) the electron is localised on a single W (one with 6 O neighbours). Its energy is taken from the orbital that it fills, in the distorted cell with that orbital empty, since r²SCAN would spread it out, and moves with the conduction-band bottom from r²SCAN to HSE06. It isn't known whether the defect can turn negative, since no starting structure put a second electron into the first one's distortion.", "At a charge of +1, it has 9 O at 2.42 to 3.39 Å, where Ba had 9 O at 2.69 to 3.26 Å. At a charge of 0 the defect has the localised electron. 73% of its orbital is on one W, with 13% in all on two O nearby. The W's 6 bonds to O, of 1.90 to 1.98 Å, lengthen by between 0.00 and 0.09 Å.", "At a charge of 0 the defect can capture a hole from the valence-band top, which frees 3.70 eV. The atoms then move, by 3.1 amu^½ Å in mass-weighted distance, and give 0.95 eV to phonons, so the emission peaks at 2.74 eV. Of that relaxation, 0.39 eV is the correction for the cell's size, mostly for the ions' polarisation beyond it. The motion and its forces are only those within the cell. By the forces that set off that motion, the phonons' mean energy is 75 meV, and so the Huang–Rhys factor is 13. That makes the band 0.63 eV wide at half its height in the cold, and 0.66 eV at 300 K. The two states' parabolas cross 2.0 eV up, which is the classical barrier to capture without light. Any error in HSE06's gap passes into these energies. Stiff modes rule the phonons' mean energy, so the Huang–Rhys factor is a lower bound. The hole is taken from its band's edge, though by this method it first traps itself in this crystal, by 0.81 eV, which would lower the zero-phonon line by as much. In our tests in GaN, this method's emission peaks were 0.15 to 0.9 eV too low.", "Where La has a partly filled d or f shell, its levels are less sure, since r²SCAN misplaces such a shell. At a charge of −1 the extra electrons spread widely from each of the search's usual starting structures that settled in PBEsol, whose conduction band lies too low. So four distorted starting structures were relaxed again at a k-point where that band lies 0.05 eV higher. None gave a settled structure with those electrons localised in the gap. A DX centre isn't ruled out.", "By this method an electron also traps itself in the perfect crystal, by 0.21 eV, so no more than the rest of its depth binds it to the defect.", "O₂ is taken as no richer than at 1000 K and 1 bar, and all else is at 0 K. With the Fermi level less than 2.81 eV above the valence-band top its energy is below zero, so it would form until it had pushed the Fermi level back."]}, "run_times": {"this_property": ["Our DFT code, r²SCAN single point (10 atoms, 4×4×4 k-mesh): 9 s on 4 vCPUs (AMD EPYC).", "Our DFT code, HSE06 single point with band energies (10 atoms, 3×3×3 k-mesh, bands at 5 k-points): 32 s on 16 vCPUs (AMD EPYC).", "Our DFT code, r²SCAN single point with band energies (10 atoms, 5×5×5 k-mesh, bands at 4 k-points): 13 s on 4 vCPUs (AMD EPYC).", "Our DFT code, r²SCAN DFPT Γ-point phonons, permittivity and Born charges with their ground state (10 atoms, 4×4×4 k-mesh, further k-points of its own for the field's response): 24 s on 16 vCPUs (AMD EPYC).", "pydefect, finite-size charge corrections, 19 runs: 2 to 4 s each on 4 vCPUs, summing to 41 s.", "Our DFT code, r²SCAN single point, 5 runs (60 atoms, 1 k-point): from 37 s (charged cell) to 1.7 min (spin-polarised) on 4 vCPUs (Intel Xeon), summing to 4.9 min.", "Our DFT code, r²SCAN single point with band energies (10 atoms, 5×5×5 k-mesh, bands at 16 k-points): 25 s on 4 vCPUs (Intel Xeon).", "Its runs, timed or not, include those on the perfect crystal, and any on an element, but not those behind its hull of competing phases."]}}